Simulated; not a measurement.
{"formula": "SrZrF6", "space_group": "Cmme", "property": "point defect", "of": {"defect": "Zr on Sr's site"}, "method": {"name": "HSE06 supercell at one k-point, with the atoms held where r²SCAN left them after a search in PBEsol, and corrected for its size", "program": "VASP 6.6.1, with our DFT code for the band gap and the permittivities, and pydefect 0.10.1 for the correction"}, "notes": ["Charges from +2 to 0 were calculated, in a supercell of 96 atoms whose images lie 10.7 Å apart. There, at one mean-value k-point, away from Γ, VASP relaxed 13 defect structures with PBEsol, and then, with r²SCAN, the best at each charge that the defect held. A relaxation stops, often at its first step in the second functional, once it is predicted to gain under 4 meV more in the first or 8 meV in the second, and that gain is counted. One that runs out of steps may have up to 50 meV left. The size correction (after Kumagai and Oba) uses a static permittivity of 8.4 to 14.4 by axis.", "Each charge's spin was chosen at a k-point that splits degenerate levels, and in PBEsol unless another came close there, so a higher one may be the true one. Only the nearest neighbours are listed, so longer bonds may be left out.", "The remaining notes are on the crystal's structure and ground state.", "The gap of a halide in r²SCAN is typically 25 to 35% too narrow, by our tests."], "caution": "Some of these results are doubtful; see the notes after them.", "values": {"host_band_gap_eV": 8.72, "stable_charges": [2, 1, 0], "further_charges_may_be_stable": true, "transition_levels": [{"charges": "+2/+1", "above_valence_band_eV": 6.33, "below_conduction_band_eV": 2.39}, {"charges": "+1/0", "above_valence_band_eV": 7.22, "below_conduction_band_eV": 1.5}]}, "structure": {"cell": {"a": 7.55, "b": 10.946, "c": 5.332}, "sites": [["Sr", "4g", 0, 0.25, 0.4531], ["Zr", "4a", 0.25, 0, 0], ["F", "8m", 0, 0.0764, 0.1543], ["F", "16o", 0.1888, 0.1281, 0.7385]], "relaxed_in": "r²SCAN", "starting_structure": "a calculated one from the Materials Project"}, "ground_state": {"method": "r²SCAN", "program": "our DFT code", "energy_above_hull_meV_per_atom": 0, "magnetic_order": "none"}, "notes_on_the_results": {"notes": ["VASP then ran HSE06 on three of the defect's structures and on the perfect cell, with the atoms held. Those are the states that were stable in r²SCAN or might become so, with any other spin that lay lowest in PBEsol but that neither of the two could hold, and the hybrid hasn't tested any other charge. The valence-band top is the perfect cell's highest level, moved by r²SCAN's step from its k-point to the true top, and the gap of 8.7 eV is HSE06's by our DFT code.", "As the Fermi level rises through the gap, the defect's charge goes from +2 to +1, then 0. (+2/+1) lies 6.33 eV above the valence-band top and 2.39 eV below the conduction-band bottom. (+1/0) lies 7.22 eV above the valence-band top and 1.50 eV below the conduction-band bottom. No negative state was found to be stable in the gap.", "Counting from the valence-band top, the study from r²SCAN's energies, in the same gap, has (+2/+1) at 6.22 eV; (+1/0) at 7.04 eV.", "At a charge of +2, it has 6 F at 2.01 to 2.08 Å, where Sr had 10 F at 2.48 to 2.89 Å (of which 4 F are now 3.13 to 3.17 Å away), and lies 0.4 Å off the site, and 2 F atoms have moved 0.7 Å towards the defect's site. At a charge of +1, with one unpaired electron and 95% of the atoms' spin on one Zr, it has 8 F at 2.22 to 2.45 Å, where Sr had 10 F at 2.48 to 2.89 Å (of which 2 F are now 3.48 Å away), and lies 0.4 Å off the site. At a charge of 0, with two unpaired electrons and 93% of the atoms' spin on one Zr, it has 8 F at 2.27 to 2.51 Å, where Sr had 10 F at 2.48 to 2.89 Å (of which 2 F are now 3.42 Å away), and lies 0.4 Å off the site.", "Where Zr has a partly filled d or f shell, its levels are less sure, since its structures and spins come from semilocal functionals, and a hybrid too can misplace such a shell. No run was made at a negative charge, since the search stops where PBEsol shows no level of the defect's own for more electrons, so such a state isn't ruled out.", "HSE06 often makes so wide a gap too narrow, by a few tenths of an eV or, in the widest, by over 2 eV, so levels may lie further from one edge or both than is given, and one just inside the true gap may be missed."], "on_the_method": {"known_error": "This sort of defect wasn't checked systematically, but donors' levels deeper than 0.1 eV were 0.3 eV from measured ones on average, and anion vacancies' 0.5 eV."}}, "run_times": {"this_property": ["Our DFT code, r²SCAN single point (16 atoms, 54 k-points): 13 s on 4 vCPUs (Intel Xeon).", "Our DFT code, HSE06 single point with band energies (16 atoms, 36 k-points, bands at 1 k-point): 53 s on 16 vCPUs (Intel Xeon).", "Our DFT code, r²SCAN single point with band energies (16 atoms, 90 k-points, bands at 4 k-points): 15 s on 4 vCPUs (Intel Xeon).", "Our DFT code, r²SCAN DFPT Γ-point phonons, permittivity and Born charges with their ground state (16 atoms, 54 k-points, further k-points of its own for the field's response): 24 s on 16 vCPUs (AMD EPYC).", "pydefect, finite-size charge corrections, 10 runs: 2 to 3 s each on 4 vCPUs, summing to 24 s.", "Its runs, timed or not, include those on the perfect crystal, and the semilocal search for the defect's structures."]}}